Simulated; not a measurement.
{"formula": "Zr2ON2", "space_group": "P1", "property": "Bader charges", "method": {"name": "r²SCAN, with Bader's analysis of the density", "program": "our DFT code", "known_error": "In our tests on over 100 crystals, our DFT code's and VASP's mean charges of an element differed by 0.01 e in the median, and by about 0.3 e at most, in perchlorates, where our DFT code's match a calculation with all the electrons."}, "notes": ["Sites are numbered by element in the order of the structure's list, and are given only where an element's atoms differ by 0.05 e or more.", "A Bader charge is not an oxidation state: in a salt it's usually smaller, and in an alloy it also counts how the atoms share the space.", "Our own script averages the atoms' charges, and gives any maximum of the density on a bond between two like atoms of a non-metal or metalloid to those atoms.", "The remaining notes are on the crystal's structure and ground state.", "The gap in r²SCAN is typically 20 to 30% too narrow, by our tests."], "values": {"mean_charges_e": {"Zr": 2.46, "O": -1.41, "N": -1.75}, "charges_of_unlike_sites_e": {"Zr1": 2.51, "Zr2": 2.42, "Zr3": 2.45, "Zr4": 2.44, "Zr5": 2.46, "Zr6": 2.5, "Zr7": 2.43, "Zr8": 2.46, "Zr9": 2.44, "Zr10": 2.45, "Zr11": 2.41, "Zr12": 2.49, "Zr13": 2.46, "Zr14": 2.44, "Zr15": 2.46, "Zr16": 2.52}, "mean_basin_volumes_Å3": {"Zr": 10.9, "O": 13.7, "N": 14.9}}, "structure": {"cell": {"a": 8.762, "b": 8.789, "c": 8.796, "alpha": 109.47, "beta": 109.44, "gamma": 109.34}, "sites": [["Zr", "1a", 0, 0, 0], ["Zr", "1a", 0.0059, 0.4929, 0.5013], ["Zr", "1a", 0.0394, 0.7059, 0.2438], ["Zr", "1a", 0.226, 0.1845, 0.4616], ["Zr", "1a", 0.2567, 0.4712, 0.226], ["Zr", "1a", 0.2675, 0.9636, 0.7152], ["Zr", "1a", 0.2919, 0.7451, 0.9635], ["Zr", "1a", 0.4738, 0.2148, 0.1833], ["Zr", "1a", 0.4916, 0.9223, 0.4221], ["Zr", "1a", 0.5118, 0.4348, 0.9262], ["Zr", "1a", 0.5388, 0.7145, 0.7504], ["Zr", "1a", 0.7195, 0.6776, 0.4704], ["Zr", "1a", 0.7456, 0.9669, 0.2069], ["Zr", "1a", 0.7576, 0.4728, 0.7146], ["Zr", "1a", 0.7865, 0.2532, 0.9699], ["Zr", "1a", 0.9733, 0.2204, 0.6761], ["O", "1a", 0.0275, 0.2224, 0.9377], ["O", "1a", 0.2071, 0.9529, 0.9372], ["O", "1a", 0.2166, 0.2008, 0.7309], ["O", "1a", 0.4916, 0.4758, 0.1795], ["O", "1a", 0.7151, 0.1877, 0.6819], ["O", "1a", 0.7682, 0.9306, 0.4546], ["O", "1a", 0.9803, 0.9157, 0.1985], ["O", "1a", 0.9815, 0.7444, 0.4767], ["N", "1a", 0.0148, 0.4519, 0.247], ["N", "1a", 0.0268, 0.4912, 0.7603], ["N", "1a", 0.2406, 0.6891, 0.1691], ["N", "1a", 0.2624, 0.231, 0.2523], ["N", "1a", 0.2863, 0.7284, 0.7025], ["N", "1a", 0.3004, 0.9784, 0.4897], ["N", "1a", 0.4807, 0.4287, 0.6704], ["N", "1a", 0.4834, 0.7004, 0.4827], ["N", "1a", 0.5176, 0.6925, 0.9924], ["N", "1a", 0.5243, 0.1911, 0.9515], ["N", "1a", 0.5266, 0.0095, 0.2259], ["N", "1a", 0.7216, 0.4241, 0.4407], ["N", "1a", 0.7492, 0.0004, 0.9799], ["N", "1a", 0.7887, 0.5113, 0.986], ["N", "1a", 0.8067, 0.7387, 0.7491], ["N", "1a", 0.9956, 0.2323, 0.4437]], "relaxed_in": "r²SCAN", "starting_structure": "a calculated one from the Materials Project"}, "ground_state": {"method": "r²SCAN", "program": "our DFT code", "energy_above_hull_meV_per_atom": 0, "magnetic_order": "none"}, "run_times": {"this_property": ["Our DFT code, r²SCAN single point with Bader charges (40 atoms, 96 k-points): 56 s on 16 vCPUs (AMD EPYC)."]}}